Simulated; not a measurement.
{"formula": "La8PtGe5", "space_group": "I-4", "property": "Bader charges", "method": {"name": "r²SCAN, with Bader's analysis of the density", "program": "our DFT code", "known_error": "In our tests on over 100 crystals, our DFT code's and VASP's mean charges of an element differed by 0.01 e in the median, and by about 0.3 e at most, in perchlorates, where our DFT code's match a calculation with all the electrons."}, "notes": ["A Bader charge is not an oxidation state: in a salt it's usually smaller, and in an alloy it also counts how the atoms share the space.", "Our own script averages the atoms' charges, and gives any maximum of the density on a bond between two like atoms of a non-metal or metalloid to those atoms.", "Electrons between the atoms, as in an electride, count as an atom's unless the density has a maximum there.", "The values leave out spin–orbit coupling."], "structure": {"cell": {"a": 9.261, "c": 9.547}, "sites": [["La", "8g", 0.0655, 0.3058, 0.9417], ["La", "8g", 0.0674, 0.1842, 0.3161], ["Pt", "2a", 0, 0, 0], ["Ge", "2c", 0, 0.5, 0.25], ["Ge", "8g", 0.1211, 0.252, 0.6252]], "relaxed_in": "r²SCAN", "starting_structure": "a calculated one from the Alexandria database"}, "values": {"mean_charges_e": {"La": 1.4, "Pt": -1.88, "Ge": -1.86}, "mean_basin_volumes_Å3": {"La": 24.7, "Pt": 35.1, "Ge": 35.3}}, "ground_state": {"method": "r²SCAN", "program": "our DFT code", "energy_above_hull_meV_per_atom": 29, "magnetic_order": "none"}, "run_times": {"this_property": ["Our DFT code, r²SCAN single point with Bader charges (14 atoms, 6×6×6 k-mesh): 30 s on 16 vCPUs (AMD EPYC)."]}}